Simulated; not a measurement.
{"formula": "CaMgGe2O6", "space_group": "C2/c", "property": "surface energy and band edges", "of": {"face": "(1 1 0)", "termination": "O, with Mg at 0.47 Å beneath it as cut"}, "method": {"name": "r²SCAN on a slab, with HSE06 for the band edges that are marked so", "program": "dft", "known_error": "In our tests on ten faces, ionisation energies were on average 0.4 eV off in HSE06 and 0.8 in r²SCAN, and up to 1.1 and 1.7 too low (MgO), and seven faces' affinities 0.3 and 0.4 eV off on average, and up to 0.9 and 1.2; the surface energy is untested."}, "notes": ["The band edges are the crystal's own, and leave out the face's states in the gap.", "The cut breaks 11.1 Mg–O (2.08 to 2.13 Å) and 5.6 Ca–O (2.37 Å) bonds per nm², for the two new faces together.", "The slab is bare and stoichiometric. A learned potential (PET-OMat) chose its cut and starting positions, from which r²SCAN relaxed it, with its middle held. A reconstruction may have been missed.", "The remaining notes are on the crystal's structure and ground state.", "The gap in r²SCAN is typically 20 to 30% too narrow, by our tests."], "structure": {"cell": {"a": 10.124, "b": 8.95, "c": 5.432, "beta": 105.28}, "sites": [["Ca", "4e", 0, 0.1949, 0.25], ["Mg", "4e", 0, 0.5886, 0.25], ["Ge", "8f", 0.2156, 0.0991, 0.7727], ["O", "8f", 0.1081, 0.4089, 0.1333], ["O", "8f", 0.1355, 0.2633, 0.6591], ["O", "8f", 0.1411, 0.0286, 0.0144]], "relaxed_in": "r²SCAN", "starting_structure": "a calculated one from the Materials Cloud three-dimensional crystals database, as copied in the data set Massive Atomic Diversity", "slab": {"atoms": 60, "thickness_A": 19.8, "surface_cell": {"a": 5.43, "b": 6.76, "gamma": 78.6}}}, "values": {"surface_energy_J_per_m2": 0.93, "ionisation_energy_eV": 7.65, "electron_affinity_eV": 3.59, "ionisation_energy_hse06_eV": 8.46, "electron_affinity_hse06_eV": 3.29, "gap_at_face_eV": 3.75, "filled_surface_states_above_valence_top_eV": 0.31, "tensile_surface_stress_averaged_over_directions_N_per_m": 0.8, "outer_atoms_move_out_from_slab_middle_A": {"O": 0.04}}, "ground_state": {"method": "r²SCAN", "program": "dft", "energy_above_hull_meV_per_atom": 0, "magnetic_order": "none"}, "run_times": {"this_property": ["The learned potential PET-OMat, first guess at the structure, which DFT may not use (20 atoms): 13 s on 4 vCPUs (AMD EPYC).", "The learned potential PET-OMat, screening and relaxations of candidate slabs, 4 runs: from 2.1 min (at most 128 atoms, 1 face) to 8.9 min (at most 128 atoms, 15 faces) on 16 vCPUs, summing to 19 min.", "r²SCAN relaxation in a fixed cell, 6 runs (cell with vacuum): from 24 s (40 atoms, 9 k-points, 6 steps) to 52 s (100 atoms, 6 k-points, 5 steps) on 16 vCPUs (AMD EPYC), summing to 3.7 min.", "r²SCAN single point, 7 runs (cell with vacuum): from 14 s (40 atoms, 9 k-points) to 44 s (100 atoms, 8 k-points) on 16 vCPUs (AMD EPYC), summing to 2.7 min.", "r²SCAN single point, 5 runs: from 16 s (20 atoms, 45 k-points) to 34 s (40 atoms, 4 k-points, cell with vacuum) on 4 vCPUs (AMD EPYC), summing to 2.0 min.", "r²SCAN single point with band energies, 3 runs (cell with vacuum): from 48 s (60 atoms, 9 k-points, bands at 20 k-points) to 1.7 min (100 atoms, 8 k-points, bands at 22 k-points) on 16 vCPUs (AMD EPYC), summing to 3.6 min.", "r²SCAN single point with band energies, 2 runs (20 atoms, bands at 1 k-point): 14 s (30 k-points) and 15 s (36 k-points) on 4 vCPUs (AMD EPYC).", "HSE06 single point with band energies (20 atoms, 30 k-points, bands at 1 k-point): 24 s on 16 vCPUs (AMD EPYC).", "HSE06 single point, 3 runs (cell with vacuum): from 4.7 min (40 atoms, 6 k-points) to 18 min (60 atoms, 6 k-points) on 16 vCPUs (AMD EPYC), summing to 28 min.", "Together these used 16 vCPU-hours.", "These runs were for 3 cuts of its faces together."]}}